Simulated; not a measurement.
{"formula": "PbIn2UCl8", "space_group": "P2/m", "property": "effective masses", "method": {"name": "r²SCAN+rVV10 without spin–orbit coupling or phonons, as the bare bands' conductivity masses, averaged over each edge's carriers at 300 K", "program": "The DFT code and BoltzTraP2 26.3.1"}, "notes": ["A carrier's mass is the harmonic mean over directions.", "The distance to the next band is the least at one k-point, among the states within 0.1 eV of the edge.", "A density-of-states mass is that of one band with both spins which would hold as many carriers.", "The moments are held in their order, which a real crystal may have lost at 300 K. Another order, even of nearly the same energy, can halve or double a heavy mass.", "Values are capped at 50 mₑ. A heavier mass is only rough, and the interpolation's noise can make it far too light.", "In reality an actinide's 5f bands are much changed by spin–orbit coupling and by correlation, which are left out, so the figures for any edge that is made of them are only a rough guide.", "Coordinates of k are in the reciprocal axes of the conventional cell.", "The remaining notes are on the crystal's structure and ground state.", "A partly filled 5f shell has several states in r²SCAN, and a calculation can end in one that is up to 0.1 eV per atom above the lowest, with another gap and another ranking of the magnetic orders. In our tests against measurement, r²SCAN bound uranium's fluorides and chlorides too strongly, by 0.06 to 0.24 eV per atom, and most at its highest valences.", "The ground state's moments on uranium are the spins alone, without the orbital moments that spin–orbit coupling brings. The real moments on uranium, and their order, may be quite different, or they may vanish.", "r²SCAN puts the filled 5f levels of uranium too high and the empty ones too low, so the real gap may be much wider than r²SCAN's, as it was by 1.5 to 2 eV in our tests of three dioxides.", "With spin–orbit coupling a gap in r²SCAN+rVV10 is usually too narrow, so it needn't be nearer the real one than the gap without.", "r²SCAN+rVV10 can choose the wrong magnetic order, or give one to a crystal that really has none."], "caution": "Some of these results are doubtful; see the notes after them.", "values": {"electron_mass_mₑ": 17, "electron_masses_by_direction_mₑ": {"along [101]": 7.6, "along b": 29, "at 15° from [10−1]": "over 50"}, "electron_mass_within_layers_mₑ": 12, "electron_density_of_states_mass_mₑ": 8.6, "effective_density_of_conduction_states_at_300_K_per_cm3": 6.3e+20, "conduction_bottom_at": "zone-boundary point k = (0, 0, 0.5)", "distance_to_the_next_conduction_band_of_its_spin_eV": 0.0, "distance_to_the_conduction_bottom_of_the_other_spin_eV": 0.83, "hole_mass_mₑ": 3.7, "hole_masses_by_direction_mₑ": {"at 8° from the normal to the bc plane": 1.8, "at 8° from c": 7.7, "along b": 8.8}, "hole_mass_within_layers_mₑ": 3.3, "hole_density_of_states_mass_mₑ": 2.1, "effective_density_of_valence_states_at_300_K_per_cm3": 7.4e+19, "valence_top_at": "zone-boundary point k = (0.5, 0.5, −0.5)", "distance_to_the_next_valence_band_of_its_spin_eV": 0.1, "distance_to_the_valence_top_of_the_other_spin_eV": 0.29}, "structure": {"cell": {"a": 7.516, "b": 8.841, "c": 5.73, "beta": 101.75}, "sites": [["Pb", "1a", 0, 0, 0], ["In", "2l", 0.5, 0.241, 0.5], ["U", "1b", 0, 0.5, 0], ["Cl", "2m", 0.2307, 0, 0.4614], ["Cl", "2n", 0.1981, 0.5, 0.4223], ["Cl", "4o", 0.2209, 0.2713, 0.9342]], "relaxed_in": "r²SCAN+rVV10", "starting_structure": "a calculated one from the Alexandria database"}, "ground_state": {"method": "r²SCAN+rVV10", "program": "dft", "energy_above_hull_meV_per_atom": 96, "magnetic_order": "ferromagnetic", "kind_of_order_is_decided_in_this_method": false}, "notes_on_the_results": {"notes": ["Electrons, whose edge lies at the zone-boundary point k = (0, 0, 0.5): 7.62 mₑ along [101], 28.9 along b and 77 at 15° from [10−1], with a harmonic mean of 16.8. Within the layers the mass runs from 7.62 mₑ along [101] to 28.9 along b, with a harmonic mean of 12.1. Their density-of-states mass, that of one band with both spins which would hold as many carriers as all their valleys do, is 8.55 mₑ. At the edge's own wavevector, the next band of its spin lies 0.13 eV higher. Among the states within 0.1 eV of the edge, that vertical distance falls to zero. The other spin's edge lies about 0.83 eV higher.", "HSE06 puts the conduction bottom at zone-boundary point k = (0.5, 0, −0.5), so the electrons' masses may differ from these.", "The gap of these bands, 0.96 eV, is well under HSE06's, 2.34, so their edges may be other states than the real ones, or have other shapes.", "The remaining notes are on the crystal's structure and ground state.", "The crystal's relaxation moved far from the starting structure.", "The magnetic order is undecided, since the lowest states are too close to rank with confidence.", "The gap depends on the order: in r²SCAN+rVV10 and on the same k-points, another state, with opposed spins and no net moment, has a gap that is 0.09 eV wider."], "on_the_method": {"known_error": "We have no test on magnets or on bands as narrow as its electrons' and holes', whose masses depend strongly on the functional, and whose real carriers often hop as small polarons."}}, "run_times": {"this_property": ["r²SCAN+rVV10 single point with band energies, 5 runs (12 atoms, 126 k-points, spin-polarised): from 40 s (bands at 68 k-points) to 1.8 min (bands at 320 k-points) on 16 vCPUs (Intel Xeon), summing to 5.0 min.", "BoltzTraP2, band interpolation and Boltzmann transport (12 atoms, 9 bands, 323 irreducible k-points): 6 s on 4 vCPUs (AMD EPYC).", "Together these used 80 vCPU-minutes."]}}